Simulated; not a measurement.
{"formula": "Ni2ZrSnO6", "space_group": "R3", "property": "band gap and magnetic moments under pressure", "method": {"name": "r²SCAN+U (U = 2.4 eV on Ni), from cells of slightly less and more volume with the shape and atoms relaxed, at 0 K", "program": "dft", "known_error": "In our tests of r²SCAN on nine mostly stiff crystals without moments, the gap's dE/d ln V was on average 1.0 eV from the measured one and its dE/dP 7 meV per GPa, though a soft crystal's error per GPa can be many times that, and those tests say nothing of a magnet's slopes."}, "notes": ["The slopes leave out spin–orbit coupling, which can change them.", "The remaining notes are on the crystal's structure and ground state.", "In our tests on oxides of divalent Mn or Ni, the gap in r²SCAN with a U was mostly too narrow, by up to 1.8 eV.", "r²SCAN+U can choose the wrong magnetic order, or give one to a crystal that really has none."], "values": {"gap_slope_with_pressure_meV_per_GPa": 16.9, "gap_slope_with_log_volume_eV": -3.2, "least_direct_gap_slope_with_log_volume_eV": -3.39, "log_moment_slope_with_log_volume": 0.1, "hydrostatic_bulk_modulus_GPa": 190}, "structure": {"cell": {"a": 5.228, "c": 14.203}, "sites": [["Ni", "3a", 0, 0, 0], ["Ni", "3a", 0, 0, 0.4963], ["Zr", "3a", 0, 0, 0.2043], ["Sn", "3a", 0, 0, 0.7007], ["O", "9b", 0.0014, 0.6995, 0.6005], ["O", "9b", 0.0303, 0.3604, 0.7653]], "relaxed_in": "r²SCAN+U (U = 2.4 eV on Ni)", "starting_structure": "a calculated one from the Alexandria database"}, "ground_state": {"method": "r²SCAN+U", "program": "dft", "energy_above_hull_meV_per_atom": 51, "band_gap_eV": 3.69, "band_gap_with_spin_orbit_eV": 3.69, "magnetic_order": "ferrimagnetic"}, "notes_on_the_results": {"notes": ["With 2% less and more volume (steps of 0.02 in ln V), and the shape and atoms relaxed, in the same magnetic order, the pressure changes by +3.95 and −3.64 GPa, which is a bulk modulus of 190 GPa. Each 1% of volume changes a by 0.30% and c by 0.41%.", "The r²SCAN+U gap changes by +60 meV when squeezed and by −68 meV when stretched, so dE/d ln V is −3.20 eV and dE/dP is 16.9 meV per GPa.", "The least direct gap changes by +64 meV when squeezed and by −72 meV when stretched, so its dE/d ln V is −3.39 eV and its dE/dP is 17.9 meV per GPa.", "The integral of the spin density's size, which is 0.39 μB per atom, changes by −0.20% when squeezed and by +0.19% when stretched, so d ln m/d ln V is 0.10.", "The remaining notes are on the crystal's structure and ground state.", "Its opposed Ni moments are equal, as in an antiferromagnet, and it counts as ferrimagnetic only because no symmetry relates their sites."]}, "run_times": {"this_property": ["r²SCAN+U relaxation in a fixed cell, 5 runs (10 atoms, 7×7×7 k-mesh, spin-polarised): from 18 s (2 steps) to 32 s (5 steps) on 16 vCPUs (AMD EPYC), summing to 1.9 min.", "r²SCAN+U single point with band energies, 3 runs (10 atoms, 7×7×7 k-mesh, bands at 53 k-points, spin-polarised): 9 to 12 s each on 16 vCPUs (AMD EPYC), summing to 32 s.", "Together these used 39 vCPU-minutes."]}}